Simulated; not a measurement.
{"formula": "Tm2Ti2O7", "space_group": "Fd-3m", "property": "elastic stiffness", "method": {"name": "r²SCAN, from the stresses under strains of about 1% with the atoms relaxed, at 0 K", "program": "our DFT code", "known_error": "In our tests of r²SCAN on semiconductors and insulators without moments, the bulk modulus was typically 6% from the measured one (167 crystals), and the shear modulus 4%, mostly too high (57)."}, "notes": ["The constants are the independent ones, in Voigt's notation.", "The first three moduli are a polycrystal's, as Hill's means of Reuss's and Voigt's bounds, and they give the sound speeds and the Debye temperature. The hydrostatic bulk modulus is a single crystal's, in the limit of zero pressure. The minimum conductivity is Cahill's estimate of what vibrations alone would carry in the same solid fully disordered, at high temperature, and isn't the crystal's.", "An elastically stable crystal can still have unstable vibrations.", "With 4f held in the core, any softening from those electrons' order or their response to a strain is left out. In our tests on 19 such crystals of trivalent lanthanides, eight of them elements, the bulk modulus was typically 4% from the measured one.", "The remaining notes are on the crystal's structure and ground state.", "A real form can lie above another if it is made at high pressure or temperature. DFT can also misrank two forms, as r²SCAN puts rutile above anatase, and hcp Co above bcc.", "Tm is calculated as trivalent, with its 4f electrons held in the core, so their moment and levels are left out. Its PAW file is pslibrary's, regenerated with an added f projector that was set by agreement with VASP.", "Tm's empty 4f level may really lie below the conduction band, and narrow the gap.", "The gap in r²SCAN is usually too narrow, unless a real 4f level lies inside it."], "structure": {"origin_choice": 2, "cell": {"a": 9.996}, "sites": [["Tm", "16c", 0, 0, 0], ["Ti", "16d", 0.5, 0.5, 0.5], ["O", "8a", 0.125, 0.125, 0.125], ["O", "48f", 0.4176, 0.125, 0.125]], "relaxed_in": "r²SCAN", "starting_structure": "a calculated one from the Materials Project"}, "values": {"bulk_modulus_GPa": 212, "shear_modulus_GPa": 115, "young_modulus_GPa": 292, "poisson_ratio": 0.27, "elastically_stable": true, "elastic_constants_GPa": {"C11": 384, "C12": 126, "C44": 106}, "density_g_per_cm3": 7.26, "hydrostatic_bulk_modulus_GPa": 212, "bulk_modulus_bounds_GPa": [212, 212], "shear_modulus_bounds_GPa": [114, 116], "universal_anisotropy_index": 0.04, "bulk_over_shear_modulus": 1.84, "young_moduli_along_x_y_z_GPa": [322, 322, 322], "linear_compressibilities_along_x_y_z_per_TPa": [1.57, 1.57, 1.57], "longitudinal_sound_speed_km_per_s": 7.09, "transverse_sound_speed_km_per_s": 3.98, "mean_sound_speed_km_per_s": 4.43, "debye_temperature_K": 587, "minimum_lattice_thermal_conductivity_W_per_m_K": 1.7}, "measured": ["Measured: density 7010 kg/m³.", "Measured: density 7010 kg/m³, or 7.01 g/cm³."], "ground_state": {"method": "r²SCAN", "program": "our DFT code", "energy_above_hull_meV_per_atom": 16, "magnetic_order_without_4f_moments": "none"}, "notes_on_the_results": {"notes": ["The remaining notes are on the crystal's structure and ground state.", "The crystal lies 16 meV per atom above another structure of this formula, one from the Materials Project in space group P2_1."]}, "run_times": {"this_property": ["Our DFT code, r²SCAN relaxation in a fixed cell for the elastic constants, 2 runs (22 atoms, 4×4×4 k-mesh, 3 steps): 29 to 37 s each on 4 vCPUs (Intel Xeon 6975P-C)."]}}